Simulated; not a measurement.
{"formula": "La2NiS", "space_group": "Cmcm", "property": "relaxed structure and formation energy", "method": {"name": "r²SCAN", "program": "dft", "known_error": "On compounds other than oxides and halides in our tests, it missed measured formation enthalpies by 0.06 eV per atom and volumes by 1.6% on average. Its competing phases and elements may have used any of our builds. Put on one zero, their energies agreed within 0.13 meV per atom in nine of ten, but about one magnetic run in fifty ended in another state."}, "notes": ["A learned potential took the relaxation's first steps, and DFT finished it. No distortion of lower symmetry was looked for, except any that an order of spins or orbitals brings, so the crystal may be unstable against one.", "The hull is built from a list of measured and predicted phases of these elements, in the same method. Most of those were relaxed by a learned potential and then loosely by DFT, which in a few left the potential's cell as it was.", "In our tests the cohesive energies of 22 transition metals missed by 0.4 eV per atom on average, and a compound carries its elements' errors in proportion.", "The states at the Fermi level are averaged over about 0.1 eV.", "A label such as La1 counts that element's sites, in the structure's order.", "Our list of phases has no other structure of this formula, so none was compared."], "structure": {"cell": {"a": 3.999, "b": 23.523, "c": 4.216}, "sites": [["La", "4c", 0, 0.0631, 0.25], ["La", "4c", 0, 0.3134, 0.25], ["Ni", "4c", 0, 0.4675, 0.25], ["S", "4c", 0, 0.1889, 0.25]], "relaxed_in": "r²SCAN", "before_relaxation": {"source": "a calculated one from the Alexandria database", "space_group": "Cmcm", "cell": {"a": 4.012, "b": 23.585, "c": 4.198}, "sites": [["La", "4c", 0, 0.0646, 0.25], ["La", "4c", 0, 0.3127, 0.25], ["Ni", "4c", 0, 0.4673, 0.25], ["S", "4c", 0, 0.1893, 0.25]]}}, "values": {"formation_energy_eV_per_atom": -1.302, "energy_above_hull_meV_per_atom": 48, "cohesive_energy_eV_per_atom": 5.17, "band_gap_eV": 0.0, "states_at_fermi_level_per_eV_per_atom": 0.73, "unenhanced_sommerfeld_coefficient_mJ_per_K2_per_mol_of_atoms": 1.73, "density_g_per_cm3": 6.17, "volume_Å3_per_atom": 24.79, "magnetic_order": "none", "dimensions_of_bonding": 3, "is_polar": false, "nearest_neighbours_Å": {"Ni–Ni": 2.6, "La–S": 2.91}, "neighbours": {"La1": "1 S at 2.96 Å, 6 Ni (4 at 2.99 and 2 at 3.01 Å) and 10 La at 3.64 to 4.22 Å", "La2": "5 S (4 at 2.91 and 1 at 2.93 Å), 1 Ni at 3.63 Å and 12 La at 4.00 to 4.22 Å", "Ni": "2 Ni at 2.60 Å (108° apart) and 7 La (4 at 2.99, 2 at 3.01 and 1 at 3.63 Å)", "S": "6 La (4 at 2.91, 1 at 2.93 and 1 at 2.96 Å) [SLa₆ octahedron, angles 87 to 93°]"}, "lowest_mixture_of_other_formulas": [{"formula": "LaNi", "space_group": "Cmcm", "share_of_atoms": 0.5, "formation_energy_eV_per_atom": -0.264, "structure_is_from": "the Materials Project"}, {"formula": "LaS", "space_group": "Fm-3m", "share_of_atoms": 0.5, "formation_energy_eV_per_atom": -2.435, "structure_is_from": "the Materials Project"}], "energy_above_that_mixture_meV_per_atom": 48}, "notes_on_the_results": {"notes": ["Through its 1 S, La1 shares corners with 5 La (La–S–La 89 to 180°). Through its 5 S, La2 shares edges with 8 La, and corners with 9 La (La–S–La 89 to 180°). That count leaves out Ni.", "The formation energy is relative to double hcp La, ferromagnetic fcc Ni and orthorhombic S₈.", "The relaxed crystal is itself among the listed phases, one from Alexandria.", "No lower state came from starting with parallel or opposed spins."]}, "run_times": {"relaxation_and_ground_state": ["The learned potential PET-OMat, first guess at the structure, which DFT may not use (8 atoms): 11 s on 4 vCPUs (Intel Xeon).", "r²SCAN single point, 12 runs: from 10 s (8 atoms, 243 k-points, light settings) to 64 s (8 atoms, 243 k-points, spin-polarised, light settings) on 4 vCPUs, summing to 6.2 min.", "r²SCAN relaxation, 2 runs (8 atoms): 45 s (480 k-points, 5 steps) and 2.3 min (200 k-points, 7 steps) on 4 vCPUs (AMD EPYC).", "r²SCAN single point with band energies (8 atoms, 240 k-points, bands at 254 k-points): 35 s on 4 vCPUs (Intel Xeon 6975P-C).", "Together these used 40 vCPU-minutes."]}}